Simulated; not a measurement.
{"property": "core-level binding energies and their shifts (XPS)", "surface": "dried amorphous SiO₂, with strained, exposed Si and 1.4 free OH per nm²", "species": "ZrCp(NMe2)3 ((cyclopentadienyl)tris(dimethylamido)zirconium), adsorbed whole. Its Zr is bonded to 1 O of the surface; 2 of its N are each bonded to 1 Si of the surface.", "structure_from": "r²SCAN+rVV10 in our DFT code relaxed it, after a search with a learned potential. It's the lowest structure found in which the adsorbate stays whole, but the search also met a lower product of a reaction.", "series": ["Core levels after adsorption of compounds of Zr on dried amorphous SiO₂, with strained, exposed Si and 1.4 free OH per nm², changing the ligands", "Core levels after adsorption of ZrCp(NMe2)3 on amorphous SiO₂, changing how the surface is ended"], "slab": "The slab was cut from a glass that the learned potential PET-MAD-S 1.6 quenched from the melt, and that r²SCAN+rVV10 relaxed to zero stress. Its lower part is held, and the cut bonds there are capped with H or OH. That potential chose which silanols to condense, and annealed the top, and r²SCAN+rVV10 then chose among several forms. Here its cell has 58 O, 29 Si, 31 H, Zr, 11 C and 3 N in all, on 1.45 nm², which makes 0.69 of the added species per nm². This is one patch of 1.5 nm² of one glass, whose sites differ from each other and from other patches'. It has strained small rings, and hollows about 5 Å deep. Its two silanols are a vicinal pair, with no hydrogen bond. One top Si is strongly flattened, and may be unusually reactive. The clean face is metastable, as a rearranged form of a slab of 95 atoms lies about 2.4 eV lower in r²SCAN+rVV10.", "definition": "A binding energy is the energy that takes one electron out of that atom's core shell, with the other electrons relaxed and the nuclei held, as in the main line of an X-ray photoelectron spectrum (XPS). It counts from the clean face's vacuum level, with the substrate's own lines held where they are on the clean face, as spectra are aligned in practice. A measured spectrum counts from the sample's Fermi level, and so lies several eV lower, so it's the distances between the lines here, the substrate's included, that compare with one. A shift is this line less the other, so that a positive one is a higher binding energy. Its initial-state part is the change in the depth of the shell's Kohn–Sham level without a hole, and its final-state part is the rest, which is negative where the hole is better screened. Satellites, multiplets and vibrations are left out.", "method": "Plane-wave PAW DFT in VASP 6.6.1, in r²SCAN, HSE06 and PBEsol, all on that one structure, with a cutoff of 450 eV, real-space projectors, Gaussian smearing of 0.05 eV, the Γ point, and the Coulomb kernel cut off across the vacuum. The PAW files are O, Si_GW, H, Zr_sv, C and N_GW. Each energy is the difference of two self-consistent total energies, with and without the hole (ΔSCF). The hole is spherical and has no spin, and the rest of the core is frozen. The runs have no spin. The electron leaves the slab. Our own classical correction turns the thin slab, with a hole in every cell, into a thick solid with one hole. It treats the hole as a charge in a layered dielectric (after Komsa and Pasquarello, Phys. Rev. Lett. 110, 095505, 2013), whose permittivity is the slab's own answer to a field in r²SCAN. With a hole the bands' fillings are held, with few or no empty bands, so VASP's warnings of too few bands and of their order are expected. The energy is minimised until a step gains under 3 meV, or for at most 16 steps (twice, if those still gain over 30), in PBEsol from the ground state's orbitals, and then in each other functional from the last one's. That aims at the state which grows out of the ground state, though where the hole pulls an empty level down, electrons can drift into it. Charges are Bader's, from critic2, and count the hole's own. They're only a rough guide to a shift, since a hole makes its atom's basin swell, and the border between two atoms of one element moves easily. So a species' gain of Bader electrons overstates what the hole draws from the slab, most of all where its atom is bonded to the surface. A bond here is a distance within about 0.4 Å of the sum of two covalent radii.", "scale": "The calculation gives only differences, so each functional is made to match one measured line of each element, which no shift depends on: Zr 3d5/2 at 178.8 eV from the Fermi level in zirconium (as given by the X-Ray Data Booklet), with HSE06 made to match r²SCAN on ZrCl4 gas instead; N 1s at 405.52 eV in NH3 gas (as given by Jana and Herbert, 2023); C 1s at 290.84 eV in CH4 gas (as given by Wang and Chong, 2025); Si 2p3/2 at 107.1 eV in SiH4 gas (our estimate from the 107.3 eV that Ozaki et al., 2016 give for Si 2p, which we take for the doublet's centre); O 1s at 539.9 eV in H2O gas (as given by Ozaki et al., 2016). ", "known_errors": "Our lab check was on OH, water and small molecules on oxides, half of them on TiO₂. r²SCAN missed 14 measured shifts between two lines of one element in one sample by 0.30 eV on average, or 11% of their mean size (HSE06 by 0.31 eV and PBEsol by 0.29 eV), and by 1.1 at most, and had the right sign in 14 of the 14 of 0.2 eV or more. It missed 4 distances between lines of unlike elements by 0.34 eV on average, or 0.16% (HSE06 by 0.26 eV and PBEsol by 0.53 eV), and by 0.5 at most. That met our own marks. It had no case like this one, with such a species on this sort of substrate, so these values' errors may be larger. A transition metal's own line in a compound is less sure: r²SCAN missed 6 measured shifts of Ti, Cr, Fe and Co between gases by 0.45 eV on average, or 18% (HSE06 by 0.30 eV). The scale of Zr is set in a metallic crystal, and carries over to other materials less well. On such scales r²SCAN's binding energies of gases were off from measurements by -0.1 to +0.1 eV for Sn, -1.2 to -0.3 eV for Ti, -1.1 to -0.3 eV for Cr, +0.3 to +0.4 eV for Fe and +0.2 to +0.9 eV for Co (at most 0.3%), and no other element was tested. A distance between such a line and another element's has that error too, and shifts between like compounds should be surer. On the molecules by which we chose the PAW files, r²SCAN's shifts differed on average from those of all-electron PySCF, whose whole core relaxes, by 0.05 eV for Zr (2%; 4 molecules; 0.05 eV in the final-state part alone), 0.04 eV for N (1%; 8 molecules; 0.02 eV in the final-state part alone), 0.05 eV for C (1%; 10 molecules; 0.03 eV in the final-state part alone), 0.18 eV for Si (7%; 6 molecules; 0.11 eV in the final-state part alone) and 0.03 eV for O (2%; 8 molecules; 0.05 eV in the final-state part alone). In tests on a few insulators and semiconductors, a line moved by 0.03 eV on average and 0.16 at most with the holes twice as far apart, at the same coverage (21 holes, in PBEsol); by 0.03 eV on average and 0.10 at most with a thicker slab (9 holes, in PBEsol); by 0.01 eV on average and 0.08 at most with a finer k-mesh (15 holes, in PBEsol); by 0.03 eV on average and 0.13 at most with a cutoff of 600 eV and exact projectors (9 holes, in r²SCAN). Between our thin slabs of one compound, the distance of the substrate's own lines from each other varies by up to about 0.4 eV (0.7 in SrTiO₃). No shift of a surface species from a free molecule was checked against measurements, and such a one also has the error of the face's vacuum level. The lines are for this coverage, and include the field of the species in the other cells. In three PBEsol tests outside metals, a quarter of the coverage moved a line by 0.14 to 0.37 eV, or 14 to 27% of the species' change to the vacuum level. A line also depends on its structure: bonds 0.02 Å shorter moved one molecule's Hf 4f by 0.22 eV.", "doubts_on_the_structure": ["It counts as whole, but has 1 Zr–N bond stretched by over 18%, and so has gone part of the way to a reaction."], "substrate": {"about": "Its own lines are of a hole on one atom near the clean slab's middle, which is only 5 Å under its outermost atoms, moved by their initial-state shifts to the mean of that element's atoms there.", "binding_energy_eV": {"Si 2p3/2": {"r²SCAN": 108.81, "HSE06": 108.85, "PBEsol": 108.57}, "O 1s": {"r²SCAN": 538.17, "HSE06": 538.16, "PBEsol": 538.18}}, "standard_deviation_of_those_atoms'_levels_in_r²SCAN_eV": {"Si": 0.18, "O": 0.16}, "electronic_permittivity_in_the_slab's_middle_in_r²SCAN": 2.3, "change_of_the_vacuum_level_from_the_clean_face's_in_r²SCAN_eV": -1.62}, "lines": [{"line": "Zr 3d5/2", "atom": "Zr1", "which_is": "Zr in ZrCp(NMe2)3, bonded to 3 N and 5 C, and to O of the surface", "atoms_like_it_with_itself": 1, "bond_lengths_ang": {"N": [2.04, 2.42, 2.52], "C": [2.51, 2.52, 2.54, 2.55, 2.58], "surface O": [2.07]}, "height_over_the_clean_face's_outermost_heavy_atom_ang": 1.4, "binding_energy_eV": {"r²SCAN": 187.53, "HSE06": 187.52, "PBEsol": 187.19}, "shifts": [{"from": "free ZrCp(NMe2)3's Zr bonded to 3 N and 5 C", "eV": {"r²SCAN": 2.07, "HSE06": 2.12, "PBEsol": 2.0}, "initial-state_part_in_r²SCAN_eV": 2.75, "final-state_part_in_r²SCAN_eV": -0.68}], "in_r²SCAN": {"bader_charge_without_and_with_the_hole_e": [2.31, 2.17], "species'_gain_of_bader_electrons_with_the_hole": 0.22, "correction_for_the_hole's_images_already_included_eV": 2.49}}, {"line": "N 1s", "atom": "N2", "which_is": "N in ZrCp(NMe2)3, bonded to 2 C and Zr, and to Si of the surface", "atoms_like_it_with_itself": 2, "bond_lengths_ang": {"C": [1.49, 1.49], "Zr": [2.52], "surface Si": [1.87]}, "height_over_the_clean_face's_outermost_heavy_atom_ang": 0.7, "binding_energy_eV": {"r²SCAN": 405.02, "HSE06": 405.11, "PBEsol": 405.15}, "shifts": [{"from": "free ZrCp(NMe2)3's N bonded to 2 C and Zr (the mean of 3 such atoms, at 402.79 eV in r²SCAN, which lie from 402.59 to 402.92)", "eV": {"r²SCAN": 2.22, "HSE06": 2.3, "PBEsol": 2.16}, "initial-state_part_in_r²SCAN_eV": 2.76, "final-state_part_in_r²SCAN_eV": -0.54}], "in_r²SCAN": {"bader_charge_without_and_with_the_hole_e": [-1.45, -1.28], "species'_gain_of_bader_electrons_with_the_hole": 0.16, "range_of_the_like_atoms'_initial-state_shifts_from_this_one_eV": [0.0, 0.06], "correction_for_the_hole's_images_already_included_eV": 2.42}}, {"line": "C 1s", "atom": "C3", "which_is": "C in ZrCp(NMe2)3, bonded to 3 H and N", "atoms_like_it_with_itself": 6, "bond_lengths_ang": {"H": [1.09, 1.09, 1.09], "N": [1.48]}, "height_over_the_clean_face's_outermost_heavy_atom_ang": 0.9, "binding_energy_eV": {"r²SCAN": 291.7, "HSE06": 291.74, "PBEsol": 291.63}, "shifts": [{"from": "free ZrCp(NMe2)3's C bonded to 3 H and N", "eV": {"r²SCAN": 0.89, "HSE06": 0.94, "PBEsol": 0.83}, "initial-state_part_in_r²SCAN_eV": 1.56, "final-state_part_in_r²SCAN_eV": -0.67}], "in_r²SCAN": {"bader_charge_without_and_with_the_hole_e": [0.33, -0.77], "species'_gain_of_bader_electrons_with_the_hole": 0.1, "range_of_the_like_atoms'_initial-state_shifts_from_this_one_eV": [-0.22, 0.37], "correction_for_the_hole's_images_already_included_eV": 2.41}}, {"line": "N 1s", "atom": "N4", "which_is": "N in ZrCp(NMe2)3, bonded to 2 C and Zr", "atoms_like_it_with_itself": 1, "bond_lengths_ang": {"C": [1.45, 1.45], "Zr": [2.04]}, "height_over_the_clean_face's_outermost_heavy_atom_ang": 2.5, "binding_energy_eV": {"r²SCAN": 404.45, "HSE06": 404.51, "PBEsol": 404.61}, "shifts": [{"from": "free ZrCp(NMe2)3's N bonded to 2 C and Zr (the mean of 3 such atoms, at 402.79 eV in r²SCAN, which lie from 402.59 to 402.92)", "eV": {"r²SCAN": 1.66, "HSE06": 1.7, "PBEsol": 1.62}, "initial-state_part_in_r²SCAN_eV": 2.38, "final-state_part_in_r²SCAN_eV": -0.72}], "in_r²SCAN": {"bader_charge_without_and_with_the_hole_e": [-1.26, -1.21], "species'_gain_of_bader_electrons_with_the_hole": 0.15, "correction_for_the_hole's_images_already_included_eV": 2.52}}, {"line": "C 1s", "atom": "C5", "which_is": "C in ZrCp(NMe2)3, bonded to H, 2 C and Zr", "atoms_like_it_with_itself": 5, "bond_lengths_ang": {"H": [1.08], "C": [1.41, 1.42], "Zr": [2.55]}, "height_over_the_clean_face's_outermost_heavy_atom_ang": 3.2, "binding_energy_eV": {"r²SCAN": 291.17, "HSE06": 291.32, "PBEsol": 291.19}, "shifts": [{"from": "free ZrCp(NMe2)3's C bonded to H, 2 C and Zr", "eV": {"r²SCAN": 1.34, "HSE06": 1.37, "PBEsol": 1.29}, "initial-state_part_in_r²SCAN_eV": 1.91, "final-state_part_in_r²SCAN_eV": -0.57}], "in_r²SCAN": {"bader_charge_without_and_with_the_hole_e": [-0.26, -1.28], "species'_gain_of_bader_electrons_with_the_hole": 0.13, "range_of_the_like_atoms'_initial-state_shifts_from_this_one_eV": [-0.08, 0.06], "correction_for_the_hole's_images_already_included_eV": 2.55}}, {"line": "Si 2p3/2", "atom": "Si6", "which_is": "surface Si bonded to 4 O, and to N of the species", "atoms_like_it_with_itself": 1, "bond_lengths_ang": {"O": [1.67, 1.69, 1.77, 1.77], "species N": [1.87]}, "height_over_the_clean_face's_outermost_heavy_atom_ang": -1.0, "binding_energy_eV": {"r²SCAN": 108.49, "HSE06": 108.55, "PBEsol": 108.26}, "shifts": [{"from": "the substrate's own line", "eV": {"r²SCAN": -0.33, "HSE06": -0.3, "PBEsol": -0.31}, "initial-state_part_in_r²SCAN_eV": 0.2, "final-state_part_in_r²SCAN_eV": -0.53}], "in_r²SCAN": {"bader_charge_without_and_with_the_hole_e": [3.19, 3.23], "correction_for_the_hole's_images_already_included_eV": 2.34}}, {"line": "Si 2p3/2", "atom": "Si7", "which_is": "surface Si bonded to 4 O, and to N of the species", "atoms_like_it_with_itself": 1, "bond_lengths_ang": {"O": [1.68, 1.7, 1.72, 1.93], "species N": [1.85]}, "height_over_the_clean_face's_outermost_heavy_atom_ang": -1.4, "binding_energy_eV": {"r²SCAN": 108.94, "HSE06": 109.02, "PBEsol": 108.69}, "shifts": [{"from": "the substrate's own line", "eV": {"r²SCAN": 0.13, "HSE06": 0.17, "PBEsol": 0.12}, "initial-state_part_in_r²SCAN_eV": 0.64, "final-state_part_in_r²SCAN_eV": -0.51}], "in_r²SCAN": {"bader_charge_without_and_with_the_hole_e": [3.2, 3.23], "correction_for_the_hole's_images_already_included_eV": 2.31}}, {"line": "O 1s", "atom": "O8", "which_is": "surface O bonded to 2 Si, and to Zr of the species", "atoms_like_it_with_itself": 1, "bond_lengths_ang": {"Si": [1.69, 1.93], "species Zr": [2.07]}, "height_over_the_clean_face's_outermost_heavy_atom_ang": -0.6, "binding_energy_eV": {"r²SCAN": 537.07, "HSE06": 537.07, "PBEsol": 537.15}, "shifts": [{"from": "the substrate's own line", "eV": {"r²SCAN": -1.1, "HSE06": -1.09, "PBEsol": -1.03}, "initial-state_part_in_r²SCAN_eV": -0.11, "final-state_part_in_r²SCAN_eV": -0.99}], "in_r²SCAN": {"bader_charge_without_and_with_the_hole_e": [-1.51, -0.91], "correction_for_the_hole's_images_already_included_eV": 2.36}}], "agreement_of_the_functionals": {"shifts_whose_sign_they_agree_on": 8, "shifts_whose_sign_they_disagree_on": 0, "their_mean_span": "0.09 eV, or 7% of the shifts' mean size"}, "clean_face's_top_atoms'_binding_energies_in_r²SCAN_eV": ["O bonded to H and Si, 0.3 Å deep: 538.64", "Si bonded to 4 O, 1.1 Å deep: 109.34", "O bonded to 2 Si, 1.6 Å deep: 537.91"], "structure": {"about": "In Å, with z along the outward normal. The atoms with lines are numbered, and the rest of the species and the slab's nearest atoms follow.", "cell_ang": [[12.048, 0.0, 0.0], [-0.184, 12.041, 0.0], [0.0, 0.0, 25.0]], "atoms": ["Zr1 0.00 0.00 0.00", "N2 -2.09 1.22 -0.71", "C3 1.54 -2.87 -0.55", "N4 -0.77 -1.55 1.08", "C5 0.13 1.87 1.72", "Si6 -1.46 1.01 -2.45", "Si7 0.78 -1.48 -2.83", "O8 -0.14 0.04 -2.07", "C 1.77 0.29 1.80", "C 0.58 0.73 2.41", "C 1.06 2.18 0.70", "C 2.07 1.20 0.75", "H 2.36 -0.57 2.08", "H 0.07 0.26 3.24", "H -0.77 2.43 1.95", "H 1.01 2.99 -0.01", "H 2.95 1.18 0.13", "C -1.76 -2.25 0.29", "C -0.52 -2.26 2.32", "H -1.46 -3.28 0.07", "H -2.73 -2.28 0.80", "H -1.92 -1.74 -0.66", "H -0.29 -3.31 2.11", "H -1.41 -2.25 2.97", "H 0.31 -1.83 2.87", "C 2.93 -1.07 -1.23", "N 1.52 -1.51 -1.13", "H 3.38 -1.04 -0.24", "H 3.50 -1.78 -1.85", "H 3.00 -0.09 -1.70", "H 2.23 -3.52 -1.09", "H 1.86 -2.82 0.50", "H 0.55 -3.32 -0.59", "C -3.34 0.54 -0.28", "C -2.26 2.60 -0.19", "H -4.21 1.13 -0.60", "H -3.36 0.48 0.81", "H -3.45 -0.45 -0.71", "H -2.99 3.15 -0.79", "H -2.63 2.56 0.83", "H -1.33 3.16 -0.21", "O -1.79 1.43 -4.04", "O 1.51 -0.34 -3.81", "O -0.73 -2.28 -2.80", "O 1.78 -2.76 -3.41", "O -2.53 -0.40 -2.66", "O -0.52 2.49 -2.25", "H 3.23 2.61 -1.85", "Si -2.34 -1.93 -3.09", "O -1.46 4.96 -1.97", "O -3.58 -2.84 -2.43", "O 1.13 4.62 -2.24", "Si -0.34 4.02 -2.71", "O 3.41 3.49 -1.52", "Si -1.11 0.85 -5.37", "O 3.50 6.07 -1.94", "O -0.80 -0.74 -5.25", "O 3.93 -1.93 -4.81", "Si 2.94 -3.18 -4.45", "Si 1.67 0.41 -5.23", "O -0.25 -3.30 -5.27", "H -1.83 5.66 -2.52", "O 3.93 -4.37 -3.91", "Si 2.73 4.68 -2.42"]}, "run_times": ["the ground state of a slab in VASP, in PBEsol and then r²SCAN and then HSE06, with its answer to a field (133 atoms): 1,009 s on 16 vCPUs (AMD EPYC).", "a core hole of a slab in VASP, in PBEsol and then r²SCAN and then HSE06, 8 runs (133 atoms): 521 to 1,126 s each on 16 vCPUs (AMD EPYC, Intel Xeon)."]}